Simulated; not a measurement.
{"formula": "(NO2)2(S3O10)", "space_group": "Cc", "property": "relaxed structure and formation energy", "method": {"name": "r²SCAN+rVV10", "program": "dft", "known_error": "On crystals of molecules or chains in our tests, it missed measured formation enthalpies by 0.07 eV per atom and volumes by 3% on average. Its competing phases and elements may have used any of our builds. Put on one zero, their energies agreed within 0.13 meV per atom in nine of ten, but about one magnetic run in fifty ended in another state."}, "notes": ["A learned potential took the relaxation's first steps, and DFT finished it. No distortion of lower symmetry was looked for, except any that an order of spins or orbitals brings, so the crystal may be unstable against one.", "The hull is built from a list of measured and predicted phases of these elements, in the same method. Most of those were relaxed by a learned potential and then loosely by DFT, which in a few left the potential's cell as it was.", "The cohesive energy is relative to free atoms, and not to free molecules.", "A label such as N1 counts that element's sites, in the structure's order.", "Our list of phases has no other structure of this formula, so none was compared.", "In a crystal of molecules, the gap in r²SCAN+rVV10 was typically 35 to 45% narrower than by G₀W₀ in our tests."], "structure": {"cell": {"a": 19.249, "b": 7.055, "c": 7.485, "beta": 101.62}, "sites": [["N", "4a", 0, 0.154, 0], ["N", "4a", 0.1941, 0.3461, 0.3443], ["S", "4a", 0.1999, 0.1791, 0.842], ["S", "4a", 0.3471, 0.2225, 0.9896], ["S", "4a", 0.4944, 0.1792, 0.9963], ["O", "4a", 0.0325, 0.4969, 0.5145], ["O", "4a", 0.0582, 0.1258, 0.0244], ["O", "4a", 0.1358, 0.374, 0.3104], ["O", "4a", 0.1617, 0.0029, 0.8211], ["O", "4a", 0.1952, 0.2912, 0.0009], ["O", "4a", 0.1964, 0.2911, 0.6794], ["O", "4a", 0.2526, 0.3238, 0.3775], ["O", "4a", 0.2852, 0.0903, 0.8876], ["O", "4a", 0.347, 0.2243, 0.1794], ["O", "4a", 0.3471, 0.397, 0.8928], ["O", "4a", 0.4091, 0.0904, 0.9522], ["O", "4a", 0.4415, 0.3235, 0.4751], ["O", "4a", 0.4982, 0.2909, 0.837], ["O", "4a", 0.4987, 0.2916, 0.1595]], "relaxed_in": "r²SCAN+rVV10", "before_relaxation": {"source": "a calculated one from the Materials Project", "space_group": "Cc", "cell": {"a": 19.408, "b": 7.102, "c": 7.502, "beta": 101.49}, "sites": [["N", "4a", 0, 0.1565, 0], ["N", "4a", 0.1965, 0.3438, 0.3475], ["S", "4a", 0.2019, 0.1788, 0.8438], ["S", "4a", 0.3482, 0.2257, 0.9866], ["S", "4a", 0.4946, 0.1792, 0.9963], ["O", "4a", 0.0314, 0.4963, 0.5161], ["O", "4a", 0.0584, 0.1275, 0.0239], ["O", "4a", 0.138, 0.3728, 0.3134], ["O", "4a", 0.1651, 0.0032, 0.8237], ["O", "4a", 0.1971, 0.2892, 0.0018], ["O", "4a", 0.1978, 0.2894, 0.6819], ["O", "4a", 0.2553, 0.3221, 0.3803], ["O", "4a", 0.2869, 0.0933, 0.888], ["O", "4a", 0.3481, 0.2317, 0.1752], ["O", "4a", 0.3482, 0.3962, 0.8871], ["O", "4a", 0.4096, 0.0935, 0.9516], ["O", "4a", 0.4412, 0.3217, 0.4752], ["O", "4a", 0.4992, 0.2879, 0.8376], ["O", "4a", 0.4987, 0.2915, 0.1577]]}}, "values": {"formation_energy_eV_per_atom": -0.856, "energy_above_hull_meV_per_atom": 0, "cohesive_energy_eV_per_atom": 3.95, "band_gap_eV": 2.57, "gap_is_direct": true, "least_direct_gap_eV": 2.57, "density_g_per_cm3": 2.32, "volume_Å3_per_atom": 13.1, "magnetic_order": "none", "dimensions_of_bonding": 0, "is_polar": true, "nearest_neighbours_Å": {"N–O": 1.11, "S–O": 1.42}, "neighbours": {"N1 and N2": "2 O at 1.11 to 1.12 Å (178° apart)", "S1 and S3": "4 O (3 at 1.44 to 1.45 and 1 at 1.73 Å)", "S2": "4 O (1 at 1.42, 1 at 1.43 and 2 at 1.58 Å)", "O1, O4, O5, O6, O9, O10, O13 and O14": "1 S at 1.42 to 1.45 Å", "O2, O3, O7 and O12": "1 N at 1.11 to 1.12 Å", "O8 and O11": "2 S at 1.58 to 1.73 Å (118° apart)"}, "lowest_mixture_of_other_formulas": [{"formula": "SO3", "space_group": "P2_1/c", "share_of_atoms": 0.632, "formation_energy_eV_per_atom": -1.164, "structure_is_from": "the Materials Project"}, {"formula": "N2O4", "space_group": "Im-3", "share_of_atoms": 0.316, "formation_energy_eV_per_atom": -0.233, "structure_is_from": "the Materials Project"}, {"formula": "O2", "space_group": "C2/m", "share_of_atoms": 0.053, "formation_energy_eV_per_atom": -0.068, "structure_is_from": "the Materials Project"}], "energy_above_that_mixture_meV_per_atom": -44}, "measured": ["Measured: volume 13.88 Å³/atom (diffraction)."], "notes_on_the_results": {"notes": ["Through their 4 O, S1 and S3 each share a corner with 1 S (S–O–S 118°). Through its 4 O, S2 shares corners with 2 S (S–O–S 118°). That count leaves out N.", "The strongest bonds, judged by their lengths, form separate S₃O₁₀ and NO₂ groups, and the shortest contact between those is N–O at 2.53 Å.", "The formation energy is relative to N₂ molecules, orthorhombic S₈ and O₂ molecules.", "The relaxed crystal is itself among the listed phases, one from the Materials Project, and the Materials Project or the COD lists a sample in its space group.", "No moments survive from a start with parallel spins.", "The band gap is direct, at a point near k = (0, 0.5, 0). The valence bands are as high at the zone-boundary point k = (0.5, 0.5, 0), to within 0.01 eV. The conduction bands are as low at the zone-boundary point k = (0.5, 0.5, −0.5), to within 0.01 eV. Here k is in the reciprocal axes of the conventional cell."]}, "run_times": {"relaxation_and_ground_state": ["The learned potential PET-MAD, first guess at the structure, which DFT may not use (38 atoms): 18 s on 4 vCPUs (AMD EPYC).", "r²SCAN+rVV10 single point (38 atoms, 20 k-points, spin-polarised): 57 s on 4 vCPUs (Intel Xeon).", "r²SCAN+rVV10 relaxation (38 atoms, 20 k-points, 10 steps): 6 s on one H100 GPU.", "r²SCAN+rVV10 relaxation (38 atoms, 100 k-points, 2 steps): 19 s on 16 vCPUs (AMD EPYC).", "r²SCAN+rVV10 single point with band energies, 2 runs (38 atoms, 24 k-points): 64 s (bands at 65 k-points) and 3.1 min (bands at 53 k-points) on 4 vCPUs (Intel Xeon).", "r²SCAN+rVV10 single point with band energies (38 atoms, 24 k-points, bands at 33 k-points): 4 s on one H100 GPU.", "Together these used 27 vCPU-minutes and 10 s of an H100."]}}